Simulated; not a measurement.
{"series": "A free film of a compound in the phase monoclinic (P2₁/c) with (001) faces, 6 layers of cations thick, in a 2×1 cell, at its crystal's own lattice, bare, doped with 1 × (1 N for O and 1 F for O) in the cell", "what_changes": "the compound", "about": "These values are gathered from the members' own records, and the series may have further members that aren't given here. A pair of members is compared in the methods that have both. The methods disagree on it if two put it in opposite orders, each by more than any stated margin, and it's otherwise too close to tell if one is within that margin. Signs are counted likewise. A percentage is null where the mean size is within the margin. Agreement between methods doesn't show that they're right.", "quantities": [{"quantity": "the segregation energy from the second to the top layer, in eV for each atom of the first-named dopant", "methods_and_checks": ["Single points, in VASP unless another code is named, on r²SCAN+rVV10 structures that the learned potential PET-MAD searched, at 0 K with static nuclei. One-shot HSE06 is HSE06's energy and levels on r²SCAN+rVV10's orbitals, without self-consistency. Each member is in the lowest form that was found to keep its phase and its dopants' depth, and their sites in those needn't be alike. r²SCAN+rVV10's segregation energies, against 4 estimated from annealed surfaces (Y in ZrO2 and Al2O3, Ca in MgO and Mg in Al2O3): 143% off on average (our mark is 50%), and 3 are too large in size; 4 of 4 have the right sign. This missed our marks. Their trends across dopants, and the solution energies, are unchecked. A search with twice the effort, from another seed, found a lower form, by over 0.05 eV a cell, in 3 of 35 of the dopants' depths that keep their phase. The largest gain was 1.05 eV a cell, or 70% of their mean solution energy."], "members": [{"member": "HfO2", "note": "Its record lists doubts.", "r²SCAN+rVV10": -0.887, "r²SCAN": -0.867, "PBEsol": -0.87, "LDA": -0.899, "one-shot HSE06": -0.929}, {"member": "ZrO2", "note": "Its record lists doubts.", "r²SCAN+rVV10": -0.753, "r²SCAN": -0.732, "PBEsol": -0.729, "LDA": -0.741, "one-shot HSE06": -0.758}, {"member": "Hf0.5Zr0.5O2", "note": "Its record lists doubts.", "r²SCAN+rVV10": -0.857, "r²SCAN": -0.863, "PBEsol": -0.9, "LDA": -0.872, "one-shot HSE06": -0.979}], "agreement": {"margin": 0.03, "all methods": {"on_each_member's_sign": {"agree": 3, "disagree": 0}, "on_each_pair's_order": {"agree": 2, "disagree": 0, "too_close_to_tell": 1}}, "r²SCAN against r²SCAN+rVV10": {"on_each_member's_sign": {"agree": 3, "disagree": 0}, "on_each_pair's_order": {"agree": 2, "disagree": 0, "too_close_to_tell": 1}, "mean_difference": 0.0117, "mean_absolute_difference_as_percent_of_the_mean_size": 1.9, "mean_absolute_difference_in_changes_between_members_as_percent_of_their_mean_size": 20.1}, "PBEsol against r²SCAN+rVV10": {"on_each_member's_sign": {"agree": 3, "disagree": 0}, "on_each_pair's_order": {"agree": 2, "disagree": 0, "too_close_to_tell": 1}, "mean_difference": -0.000667, "mean_absolute_difference_as_percent_of_the_mean_size": 3.4, "mean_absolute_difference_in_changes_between_members_as_percent_of_their_mean_size": 50.0}, "LDA against r²SCAN+rVV10": {"on_each_member's_sign": {"agree": 3, "disagree": 0}, "on_each_pair's_order": {"agree": 2, "disagree": 0, "too_close_to_tell": 1}, "mean_difference": -0.005, "mean_absolute_difference_as_percent_of_the_mean_size": 1.6, "mean_absolute_difference_in_changes_between_members_as_percent_of_their_mean_size": 20.1}, "one-shot HSE06 against r²SCAN+rVV10": {"on_each_member's_sign": {"agree": 3, "disagree": 0}, "on_each_pair's_order": {"agree": 2, "disagree": 0, "too_close_to_tell": 1}, "mean_difference": -0.0563, "mean_absolute_difference_as_percent_of_the_mean_size": 6.8, "mean_absolute_difference_in_changes_between_members_as_percent_of_their_mean_size": 87.3}}}, {"quantity": "the solution energy in the top layer, against free HF, NH3 and H2O at 0 K, in eV for each atom of the first-named dopant", "methods_and_checks": ["Single points, in VASP unless another code is named, on r²SCAN+rVV10 structures that the learned potential PET-MAD searched, at 0 K with static nuclei. One-shot HSE06 is HSE06's energy and levels on r²SCAN+rVV10's orbitals, without self-consistency. Each member is in the lowest form that was found to keep its phase and its dopants' depth, and their sites in those needn't be alike. r²SCAN+rVV10's segregation energies, against 4 estimated from annealed surfaces (Y in ZrO2 and Al2O3, Ca in MgO and Mg in Al2O3): 143% off on average (our mark is 50%), and 3 are too large in size; 4 of 4 have the right sign. This missed our marks. Their trends across dopants, and the solution energies, are unchecked. A search with twice the effort, from another seed, found a lower form, by over 0.05 eV a cell, in 3 of 35 of the dopants' depths that keep their phase. The largest gain was 1.05 eV a cell, or 70% of their mean solution energy."], "members": [{"member": "HfO2", "note": "Its record lists doubts.", "r²SCAN+rVV10": 1.064, "r²SCAN": 1.074, "PBEsol": 0.926, "LDA": 0.932, "one-shot HSE06": 0.905}, {"member": "ZrO2", "note": "Its record lists doubts.", "r²SCAN+rVV10": 1.024, "r²SCAN": 1.034, "PBEsol": 0.905, "LDA": 0.936, "one-shot HSE06": 0.91}, {"member": "Hf0.5Zr0.5O2", "note": "Its record lists doubts.", "r²SCAN+rVV10": 0.988, "r²SCAN": 0.975, "PBEsol": 0.804, "LDA": 0.876, "one-shot HSE06": 0.769}], "agreement": {"margin": 0.03, "all methods": {"on_each_member's_sign": {"agree": 3, "disagree": 0}, "on_each_pair's_order": {"agree": 2, "disagree": 0, "too_close_to_tell": 1}}, "r²SCAN against r²SCAN+rVV10": {"on_each_member's_sign": {"agree": 3, "disagree": 0}, "on_each_pair's_order": {"agree": 3, "disagree": 0}, "mean_difference": 0.00233, "mean_absolute_difference_as_percent_of_the_mean_size": 1.1, "mean_absolute_difference_in_changes_between_members_as_percent_of_their_mean_size": 30.3}, "PBEsol against r²SCAN+rVV10": {"on_each_member's_sign": {"agree": 3, "disagree": 0}, "on_each_pair's_order": {"agree": 2, "disagree": 0, "too_close_to_tell": 1}, "mean_difference": -0.147, "mean_absolute_difference_as_percent_of_the_mean_size": 14.3, "mean_absolute_difference_in_changes_between_members_as_percent_of_their_mean_size": 85.5}, "LDA against r²SCAN+rVV10": {"on_each_member's_sign": {"agree": 3, "disagree": 0}, "on_each_pair's_order": {"agree": 2, "disagree": 0, "too_close_to_tell": 1}, "mean_difference": -0.111, "mean_absolute_difference_as_percent_of_the_mean_size": 10.8, "mean_absolute_difference_in_changes_between_members_as_percent_of_their_mean_size": 57.9}, "one-shot HSE06 against r²SCAN+rVV10": {"on_each_member's_sign": {"agree": 3, "disagree": 0}, "on_each_pair's_order": {"agree": 2, "disagree": 0, "too_close_to_tell": 1}, "mean_difference": -0.164, "mean_absolute_difference_as_percent_of_the_mean_size": 16.0, "mean_absolute_difference_in_changes_between_members_as_percent_of_their_mean_size": 138.2}}}, {"quantity": "the segregation energy from the middle to the top layer, in eV for each atom of the first-named dopant", "methods_and_checks": ["Single points, in VASP unless another code is named, on r²SCAN+rVV10 structures that the learned potential PET-MAD searched, at 0 K with static nuclei. One-shot HSE06 is HSE06's energy and levels on r²SCAN+rVV10's orbitals, without self-consistency. Each member is in the lowest form that was found to keep its phase and its dopants' depth, and their sites in those needn't be alike. r²SCAN+rVV10's segregation energies, against 4 estimated from annealed surfaces (Y in ZrO2 and Al2O3, Ca in MgO and Mg in Al2O3): 143% off on average (our mark is 50%), and 3 are too large in size; 4 of 4 have the right sign. This missed our marks. Their trends across dopants, and the solution energies, are unchecked. A search with twice the effort, from another seed, found a lower form, by over 0.05 eV a cell, in 3 of 35 of the dopants' depths that keep their phase. The largest gain was 1.05 eV a cell, or 70% of their mean solution energy."], "members": [{"member": "ZrO2", "note": "Its record lists doubts.", "r²SCAN+rVV10": -0.805, "r²SCAN": -0.791, "PBEsol": -0.785, "LDA": -0.778, "one-shot HSE06": -0.84}, {"member": "Hf0.5Zr0.5O2", "note": "Its record lists doubts.", "r²SCAN+rVV10": -0.866, "r²SCAN": -0.874, "PBEsol": -0.903, "LDA": -0.853, "one-shot HSE06": -0.99}], "agreement": {"margin": 0.03, "all methods": {"on_each_member's_sign": {"agree": 2, "disagree": 0}, "on_each_pair's_order": {"agree": 1, "disagree": 0}}, "r²SCAN against r²SCAN+rVV10": {"on_each_member's_sign": {"agree": 2, "disagree": 0}, "on_each_pair's_order": {"agree": 1, "disagree": 0}, "mean_difference": 0.003, "mean_absolute_difference_as_percent_of_the_mean_size": 1.3, "mean_absolute_difference_in_changes_between_members_as_percent_of_their_mean_size": 36.1}, "PBEsol against r²SCAN+rVV10": {"on_each_member's_sign": {"agree": 2, "disagree": 0}, "on_each_pair's_order": {"agree": 1, "disagree": 0}, "mean_difference": -0.0085, "mean_absolute_difference_as_percent_of_the_mean_size": 3.4, "mean_absolute_difference_in_changes_between_members_as_percent_of_their_mean_size": 93.4}, "LDA against r²SCAN+rVV10": {"on_each_member's_sign": {"agree": 2, "disagree": 0}, "on_each_pair's_order": {"agree": 1, "disagree": 0}, "mean_difference": 0.02, "mean_absolute_difference_as_percent_of_the_mean_size": 2.4, "mean_absolute_difference_in_changes_between_members_as_percent_of_their_mean_size": 23.0}, "one-shot HSE06 against r²SCAN+rVV10": {"on_each_member's_sign": {"agree": 2, "disagree": 0}, "on_each_pair's_order": {"agree": 1, "disagree": 0}, "mean_difference": -0.0795, "mean_absolute_difference_as_percent_of_the_mean_size": 9.5, "mean_absolute_difference_in_changes_between_members_as_percent_of_their_mean_size": 145.9}}}, {"quantity": "the segregation energy from the middle to the second layer, in eV for each atom of the first-named dopant", "methods_and_checks": ["Single points, in VASP unless another code is named, on r²SCAN+rVV10 structures that the learned potential PET-MAD searched, at 0 K with static nuclei. One-shot HSE06 is HSE06's energy and levels on r²SCAN+rVV10's orbitals, without self-consistency. Each member is in the lowest form that was found to keep its phase and its dopants' depth, and their sites in those needn't be alike. r²SCAN+rVV10's segregation energies, against 4 estimated from annealed surfaces (Y in ZrO2 and Al2O3, Ca in MgO and Mg in Al2O3): 143% off on average (our mark is 50%), and 3 are too large in size; 4 of 4 have the right sign. This missed our marks. Their trends across dopants, and the solution energies, are unchecked. A search with twice the effort, from another seed, found a lower form, by over 0.05 eV a cell, in 3 of 35 of the dopants' depths that keep their phase. The largest gain was 1.05 eV a cell, or 70% of their mean solution energy."], "members": [{"member": "ZrO2", "note": "Its record lists doubts.", "r²SCAN+rVV10": -0.052, "r²SCAN": -0.059, "PBEsol": -0.056, "LDA": -0.037, "one-shot HSE06": -0.081}, {"member": "Hf0.5Zr0.5O2", "note": "Its record lists doubts.", "r²SCAN+rVV10": -0.009, "r²SCAN": -0.011, "PBEsol": -0.002, "LDA": 0.019, "one-shot HSE06": -0.011}], "agreement": {"margin": 0.03, "all methods": {"on_each_member's_sign": {"agree": 1, "disagree": 0, "too_close_to_tell": 1}, "on_each_pair's_order": {"agree": 1, "disagree": 0}}, "r²SCAN against r²SCAN+rVV10": {"on_each_member's_sign": {"agree": 1, "disagree": 0, "too_close_to_tell": 1}, "on_each_pair's_order": {"agree": 1, "disagree": 0}, "mean_difference": -0.0045, "mean_absolute_difference_as_percent_of_the_mean_size": 14.8, "mean_absolute_difference_in_changes_between_members_as_percent_of_their_mean_size": 11.6}, "PBEsol against r²SCAN+rVV10": {"on_each_member's_sign": {"agree": 1, "disagree": 0, "too_close_to_tell": 1}, "on_each_pair's_order": {"agree": 1, "disagree": 0}, "mean_difference": 0.0015, "mean_absolute_difference_as_percent_of_the_mean_size": 18.0, "mean_absolute_difference_in_changes_between_members_as_percent_of_their_mean_size": 25.6}, "LDA against r²SCAN+rVV10": {"on_each_member's_sign": {"agree": 1, "disagree": 0, "too_close_to_tell": 1}, "on_each_pair's_order": {"agree": 1, "disagree": 0}, "mean_difference": 0.0215, "mean_absolute_difference_as_percent_of_the_mean_size": 70.5, "mean_absolute_difference_in_changes_between_members_as_percent_of_their_mean_size": 30.2}, "one-shot HSE06 against r²SCAN+rVV10": {"on_each_member's_sign": {"agree": 1, "disagree": 0, "too_close_to_tell": 1}, "on_each_pair's_order": {"agree": 1, "disagree": 0}, "mean_difference": -0.0155, "mean_absolute_difference_as_percent_of_the_mean_size": 50.8, "mean_absolute_difference_in_changes_between_members_as_percent_of_their_mean_size": 62.8}}}, {"quantity": "the solution energy in the middle, against free HF, NH3 and H2O at 0 K, in eV for each atom of the first-named dopant", "methods_and_checks": ["Single points, in VASP unless another code is named, on r²SCAN+rVV10 structures that the learned potential PET-MAD searched, at 0 K with static nuclei. One-shot HSE06 is HSE06's energy and levels on r²SCAN+rVV10's orbitals, without self-consistency. Each member is in the lowest form that was found to keep its phase and its dopants' depth, and their sites in those needn't be alike. r²SCAN+rVV10's segregation energies, against 4 estimated from annealed surfaces (Y in ZrO2 and Al2O3, Ca in MgO and Mg in Al2O3): 143% off on average (our mark is 50%), and 3 are too large in size; 4 of 4 have the right sign. This missed our marks. Their trends across dopants, and the solution energies, are unchecked. A search with twice the effort, from another seed, found a lower form, by over 0.05 eV a cell, in 3 of 35 of the dopants' depths that keep their phase. The largest gain was 1.05 eV a cell, or 70% of their mean solution energy."], "members": [{"member": "ZrO2", "note": "Its record lists doubts.", "r²SCAN+rVV10": 1.829, "r²SCAN": 1.825, "PBEsol": 1.69, "LDA": 1.714, "one-shot HSE06": 1.749}, {"member": "Hf0.5Zr0.5O2", "note": "Its record lists doubts.", "r²SCAN+rVV10": 1.854, "r²SCAN": 1.849, "PBEsol": 1.707, "LDA": 1.729, "one-shot HSE06": 1.759}], "agreement": {"margin": 0.03, "all methods": {"on_each_member's_sign": {"agree": 2, "disagree": 0}, "on_each_pair's_order": {"agree": 0, "disagree": 0, "too_close_to_tell": 1}}, "r²SCAN against r²SCAN+rVV10": {"on_each_member's_sign": {"agree": 2, "disagree": 0}, "on_each_pair's_order": {"agree": 0, "disagree": 0, "too_close_to_tell": 1}, "mean_difference": -0.0045, "mean_absolute_difference_as_percent_of_the_mean_size": 0.2, "mean_absolute_difference_in_changes_between_members_as_percent_of_their_mean_size": null}, "PBEsol against r²SCAN+rVV10": {"on_each_member's_sign": {"agree": 2, "disagree": 0}, "on_each_pair's_order": {"agree": 0, "disagree": 0, "too_close_to_tell": 1}, "mean_difference": -0.143, "mean_absolute_difference_as_percent_of_the_mean_size": 7.8, "mean_absolute_difference_in_changes_between_members_as_percent_of_their_mean_size": null}, "LDA against r²SCAN+rVV10": {"on_each_member's_sign": {"agree": 2, "disagree": 0}, "on_each_pair's_order": {"agree": 0, "disagree": 0, "too_close_to_tell": 1}, "mean_difference": -0.12, "mean_absolute_difference_as_percent_of_the_mean_size": 6.5, "mean_absolute_difference_in_changes_between_members_as_percent_of_their_mean_size": null}, "one-shot HSE06 against r²SCAN+rVV10": {"on_each_member's_sign": {"agree": 2, "disagree": 0}, "on_each_pair's_order": {"agree": 0, "disagree": 0, "too_close_to_tell": 1}, "mean_difference": -0.0875, "mean_absolute_difference_as_percent_of_the_mean_size": 4.8, "mean_absolute_difference_in_changes_between_members_as_percent_of_their_mean_size": null}}}]}